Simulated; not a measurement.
{"formula": "MoNi3Pt", "space_group": "P-1", "property": "orbital make-up of the electronic states", "method": {"name": "r²SCAN, with Löwdin's projections of the states", "program": "our DFT code", "known_error": "In our tests on 61 crystals, our DFT code and VASP agreed within 0.05 eV on a centre and 1 point on a share nine times in ten, but another choice of orbitals often changes a share by 10 to 60% of itself, and typically moves a centre by 0.1 eV, or by 0.3 for an early metal's d and 0.7 for a metal's p."}, "notes": ["Our DFT code projects the states on free atoms' orbitals, made orthogonal by Löwdin's method, and our own script averages over energy, so counts and shares are approximate.", "A shell's centre is the mean energy of the middle 80% of its filled states, over all its element's atoms, and its marks are the means around their 10% and 90% points. Its count includes its share of the bonds, so a formally empty shell has one too.", "Energies are from the Fermi level, and states are counted down to −12 eV, or −17 for Mo 4d. A shell may have gaps between its marks, so its centre is a mean and needn't be a level. Weight in a distant band can pull a mark far out, and the centre too.", "Densities of states are of both spins, and are converged to about 5%, except beside narrow peaks and in dips. Those at the Fermi level are averaged over about 0.1 eV, so beside a steep edge they take in its tail.", "The rest of the states lies in shells that aren't named, such as most elements' outer s, or in no orbital, as between the atoms. Most metals' empty p shells aren't projected on, so their neighbours' counts and shares take in part of that weight.", "These states are calculated without spin–orbit coupling, which would split Pt 5d."], "caution": "The crystal's structure or ground state is in some doubt; see the notes after the results.", "values": {"filled_shells": {"Mo 4d": {"electrons_per_atom": 5.3, "centre_eV": -3.15, "lower_mark_eV": -5.8, "upper_mark_eV": -0.6}, "Ni 3d": {"electrons_per_atom": 8.8, "centre_eV": -1.9, "lower_mark_eV": -3.9, "upper_mark_eV": -0.5}, "Pt 5d": {"electrons_per_atom": 8.9, "centre_eV": -4.25, "lower_mark_eV": -5.9, "upper_mark_eV": -1.2}}, "states_at_the_fermi_level_per_eV_per_atom": 1.08, "mean_states_per_eV_per_atom_in_ranges_from_the_fermi_level": {"−1.5 to 0 eV": 1.74, "−0.3 to 0 eV": 1.34, "0 to 0.3 eV": 0.93, "0 to 1.5 eV": 0.72}, "shares_at_the_fermi_level_percent": {"Ni 3d": 65, "Mo 4d": 16, "Pt 5d": 11, "the rest": 8}, "states_at_the_fermi_level_per_eV_per_atom_of_its_element": {"Mo 4d": 0.87, "Ni 3d": 1.17, "Pt 5d": 0.58}}, "structure": {"cell": {"a": 4.562, "b": 5.171, "c": 5.801, "alpha": 77.59, "beta": 75.08, "gamma": 72.73}, "sites": [["Mo", "2i", 0.0134, 0.2383, 0.4912], ["Ni", "2i", 0.191, 0.0569, 0.0923], ["Ni", "2i", 0.2001, 0.5489, 0.0939], ["Ni", "2i", 0.4049, 0.8439, 0.712], ["Pt", "2i", 0.4098, 0.337, 0.7078]], "relaxed_in": "r²SCAN", "starting_structure": "a calculated one from the Alexandria database"}, "ground_state": {"method": "r²SCAN", "program": "our DFT code", "energy_above_hull_meV_per_atom": 104, "magnetic_order": "ferromagnetic", "kind_of_order_is_decided_in_this_method": false}, "notes_on_the_results": {"notes": ["Within 1.5 eV of the Fermi level the density of states, per eV and atom and averaged over about 0.1 eV, is highest (2.19) at the lower end of that range. Within 1.5 eV of the Fermi level it is lowest (0.60) at +0.95 eV.", "The remaining notes are on the crystal's structure and ground state.", "The magnetic order is undecided, since the lowest states are too close to rank with confidence. DFT often gives a metal weak moments that the real one lacks, so this one's may not be real."]}, "run_times": {"this_property": ["Our DFT code, r²SCAN single point with density of states (10 atoms, 392 k-points, 2,688-point k-mesh for the density of states, spin-polarised): 5.2 min on 16 vCPUs (Intel Xeon)."]}}